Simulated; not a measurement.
{"formula": "TbDyAg2Te4", "space_group": "Cmm2", "property": "effective masses", "method": {"name": "r²SCAN+rVV10 without spin–orbit coupling or phonons, as the bare bands' conductivity masses, averaged over each edge's carriers at 300 K", "program": "Our DFT code and BoltzTraP2 26.3.1", "known_error": "We have no test with 4f electrons in the core, and in our tests against HSE06 with spin–orbit coupling, r²SCAN's mean masses were 8% off for the electrons of 12 semiconductors and 13% off for the holes of nine, which were mostly too light."}, "notes": ["A carrier's mass is the harmonic mean over directions.", "The distance to the next band is the least at one k-point, among the states within 0.1 eV of the edge.", "Spin–orbit coupling on its heavy atoms can change the masses markedly.", "Real 4f levels, which are left out, can lie within the gap, and then take the place of a band edge.", "Coordinates of k are in the reciprocal axes of the conventional cell.", "The remaining notes are on the crystal's structure and ground state.", "Tb and Dy are calculated as trivalent, with their 4f electrons held in the core, so those moments and levels are left out. Their PAW files are pslibrary's, regenerated with an added f projector that was set by agreement with VASP.", "r²SCAN+rVV10 puts Cu's and Ag's filled d levels too high, so such a compound's gap is typically 0.6 to 1.1 eV too narrow, and can close.", "The ground state's values with spin–orbit coupling are our DFT code's without it, plus the changes that VASP finds in r²SCAN, since our DFT code can't add it with our PAW files that hold 4f electrons in the core."], "values": {"electron_mass_mₑ": 0.5, "electron_masses_by_direction_mₑ": {"along c": 0.32, "along a": 0.6, "along b": 0.83}, "electron_density_of_states_mass_mₑ": 0.71, "effective_density_of_conduction_states_at_300_K_per_cm3": 1.5e+19, "conduction_bottom_at": "near k = (0, 0, 0.05)", "distance_to_the_next_conduction_band_eV": 0.05, "hole_mass_mₑ": 0.44, "hole_masses_by_direction_mₑ": {"along c": 0.36, "along a": 0.5, "along b": 0.5}, "hole_density_of_states_mass_mₑ": 0.43, "effective_density_of_valence_states_at_300_K_per_cm3": 7.1e+18, "valence_top_at": "Γ", "distance_to_the_next_valence_band_eV": 0.14}, "structure": {"cell": {"a": 10.04, "b": 10.037, "c": 4.631}, "sites": [["Ag", "4c", 0.25, 0.25, 0], ["Tb", "2a", 0, 0, 0.194], ["Dy", "2b", 0, 0.5, 0.8043], ["Te", "4d", 0.2038, 0, 0.7086], ["Te", "4e", 0, 0.2976, 0.2897]], "relaxed_in": "r²SCAN+rVV10", "starting_structure": "a calculated one from the Open Quantum Materials Database"}, "ground_state": {"method": "r²SCAN+rVV10", "program": "our DFT code", "energy_above_hull_meV_per_atom": 0, "magnetic_order_without_4f_moments": "none"}, "run_times": {"this_property": ["Our DFT code, r²SCAN+rVV10 single point with band energies, 2 runs (8 atoms, 48 k-points): 11 s (bands at 1 k-point) and 41 s (bands at 47 k-points) on 4 vCPUs (Intel Xeon).", "Our DFT code, r²SCAN+rVV10 single point with band energies, 5 runs (8 atoms, 48 k-points): from 17 s (bands at 252 k-points) to 28 s (bands at 320 k-points) on 16 vCPUs (Intel Xeon), summing to 1.7 min.", "BoltzTraP2, band interpolation and Boltzmann transport (8 atoms, 6 bands, 748 irreducible k-points): 30 s on 4 vCPUs (AMD EPYC).", "Together these used 32 vCPU-minutes."]}}